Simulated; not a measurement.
{"step": "TaH(Cp)* → Ta(Cp)* + H*", "abbreviations": {"Cp": "cyclopentadienyl, C5H5"}, "face": "TaSi₂(10-12)", "about": "Part of a network of reactions for the thermal atomic layer deposition of TaSi2 on itself. The slab was cut from the crystal at rev-vdW-DF2's lattice (a = 4.800, c = 6.586 Å), and is 7.6 Å thick, with its lowest 52% of atoms held and Si outermost. In rev-vdW-DF2 it had the lowest surface energy of 24 endings of 6 low-index faces that aren't polar, each in its smallest cell, at chemical potentials midway between those of the film's equilibria with its two neighbouring solids. In rev-vdW-DF2's tests of this slab with Cl, CO and an adatom, a finer k-mesh than the energies' moved an energy of adsorption by up to 0.009 eV (0.6%), a wider cell (where the site was the same) by 0.01 eV (0.7%), and more held layers by 0.06 eV (3.8%), where the percentages are of those energies' mean size.", "method": "Plane-wave PAW DFT in our DFT code. rev-vdW-DF2 made the structures and vibrations, from starts that learned potentials proposed, and r²SCAN+rVV10, optB88-vdW and RPBE are single points on those structures. optB88-vdW is close kin to rev-vdW-DF2, so their agreement shows little, and RPBE has no dispersion, so it binds large fragments too weakly. A star marks what is adsorbed. Each fragment is alone in its cell on a clean face, where a film that grows is crowded and rough. Energies are electronic, with no zero-point energy unless they say so. The slab is Ta27Si60, with its lowest 45 atoms held, in a cell of 1.53 nm² by 25 Å, with a dipole correction. Its k-mesh is 2×2 shifted for structures and 3×3 shifted for energies, which are extrapolated from a Gaussian smearing of 0.2 eV. Each energy had a search for lower electronic states. rev-vdW-DF2's also tested for a magnet, and the other methods have spin only where it found one. Wavenumbers are with the slab held still, so by the reduced mass the stretch of a bond to one of its atoms is too low, by up to about half where that atom is much the lighter. Reactants and products are each at their lowest found, and apart, from runs that aren't among those timed here. Atoms count as bonded within 1.22 times the sum of their covalent radii plus 0.1 Å, and hollows of different stacking aren't told apart.", "search": "The learned potential PET-MAD began 18 scans and 40 guesses with the bonds half made, and refined the lowest, which it also tried at 24 other places. Another learned potential climbed from 32 copies of the lowest tops. DFT tried 2 of the lowest paths, and a lower one may exist. Moves between sites and conformers are taken to be faster than the step. One calculator jumped between all these structures, which is the likely cause of any warning on its trajectory's energy.", "known_errors": ["Against 15 barriers of small molecules on Ru, Rh, Ir and NiAl, derived from measurements (three are those of functionals that match molecular beams, one of them RPBE), the mean absolute error was 0.41 eV (46% of the mean size) in rev-vdW-DF2, 0.50 (55%) in r²SCAN+rVV10, 0.35 (39%) in optB88-vdW and 0.16 (18%) in RPBE. On average rev-vdW-DF2 put the 7 from the gas 0.56 eV (77%) too low, the 5 splittings on the surface 0.29 eV (31%) too low and the 3 recombinations 0.28 eV (22%) too high. In rev-vdW-DF2, 29 differences between them of over 0.2 eV (0.87 on average) were 58% off, and 86% had the right sign. So rev-vdW-DF2 missed our pass mark (0.2 eV and 25%, with differences under 50% off and 85% right in sign). RPBE met it. Trends between faces are barely tested. No measured case had a halogen, a precursor or a large ligand, or was on Mo or a silicide.", "In all 26 whole reactions that were checked against tabulated enthalpies (of metal halides, carbonyls and RuO₄), all four methods put the way from the gaseous precursor to the film too far uphill, by a mean 1.6 to 1.9 eV a molecule (47% to 57% of the mean size). Their spread doesn't show this error, and how it's shared among the steps is unknown.", "A random 162 steps were searched again on PET-MAD alone, about three times as hard and from another seed. In rev-vdW-DF2 its top was over 0.1 eV lower (about 14% of a typical barrier) in 24, and that much higher in 11. Only 10 of the lower ones were converged saddles that lead to the products, and those were at most 0.5 eV lower.", "As a test of the program alone, VASP made r²SCAN+rVV10 single points on the same structures for 1099 steps of smaller fragments without spin. Its barriers differed from our DFT code's by a mean 0.004 eV (0.6% of their mean size), and by at most 0.03."], "outcome": "The top is a saddle that was converged on DFT's forces, with a negative curvature along its mode. DFT relaxations from its two sides gave the structures before and after it. Those could stop at 0.05 eV/Å, so either may be a shelf and no true minimum.", "top_above_the_reactants_eV": {"rev-vdW-DF2": 0.58, "r²SCAN+rVV10": 0.64, "optB88-vdW": 0.61, "RPBE": 0.55, "range": "0.09 eV, 15% of their mean size (0.06 eV without RPBE)"}, "reaction_energy_eV": {"rev-vdW-DF2": 0.08, "r²SCAN+rVV10": 0.04, "optB88-vdW": 0.12, "RPBE": 0.05, "range": "0.08 eV, of values near zero (0.08 eV without RPBE)", "signs": "agree"}, "rates": {"about": "By transition-state theory, at kT/h over the highest in free energy of the top and the two sides, with no tunnelling, diffusion or count of equivalent paths. Where two fragments meet, a constant is per site, and is to be multiplied by both coverages. The adsorbate's atoms vibrate harmonically on a rigid slab, with imaginary modes and those under 50 cm⁻¹ raised to that, which understates the entropy of what is loosely bound.", "°C": [200, 300, 400], "forward": {"rev-vdW-DF2_zero_point_change_to_the_top_eV": -0.08, "rev-vdW-DF2_prefactor_over_the_top_at_300_°C_per_s": "1.8e+13", "log10_rate_constant_per_s": {"rev-vdW-DF2": [7.9, 8.9, 9.6], "r²SCAN+rVV10": [7.2, 8.3, 9.1], "optB88-vdW": [7.6, 8.6, 9.4], "RPBE": [8.2, 9.2, 9.9], "range": [1.0, 0.9, 0.8], "range_without_RPBE": [0.7, 0.6, 0.5]}}, "backward": {"rev-vdW-DF2_zero_point_change_to_the_top_eV": -0.05, "rev-vdW-DF2_prefactor_over_the_top_at_300_°C_per_s": "9.9e+12", "log10_rate_constant_per_s": {"rev-vdW-DF2": [8.2, 9.1, 9.7], "r²SCAN+rVV10": [7.0, 8.1, 8.9], "optB88-vdW": [8.2, 9.1, 9.7], "RPBE": [8.2, 9.1, 9.7], "range": [1.2, 1.0, 0.8], "range_without_RPBE": [1.2, 1.0, 0.8]}}}, "in_rev-vdW-DF2": {"apart": {"TaH(Cp)*": "Ta to 4 Si and 2 Ta; H to 1 Ta", "Ta(Cp)*": "Ta to 5 Si and 2 Ta", "H*": "H to 1 Si and 1 Ta"}, "along_the_path": {"before": {"eV_against_the_top_on_the_structures_mesh": -0.33, "parting_Ta1–H12_Å": 1.86, "bonded": "Ta to 5 Si and 2 Ta; H to 1 Ta"}, "top": {"eV_against_the_top_on_the_structures_mesh": 0.0, "parting_Ta1–H12_Å": 2.61, "bonded": "Ta to 5 Si and 2 Ta; H to 1 Ta"}, "after": {"eV_against_the_top_on_the_structures_mesh": -0.47, "parting_Ta1–H12_Å": 4.15, "bonded": "Ta to 5 Si and 2 Ta; H to 1 Si and 1 Ta"}}, "at_the_top": {"bonds_to_the_slab_Å": {"Ta1–Si(s)": [2.6, 2.61, 2.68, 2.71, 2.74], "Ta1–Ta(s)": [3.16, 3.34], "H12–Ta(s)": [1.83]}, "own_bonds_Å": {"Ta1–C2": 2.41, "Ta1–C4": 2.42, "C2–C4": 1.42, "Ta1–C6": 2.43, "C4–C6": 1.43, "Ta1–C8": 2.42, "C6–C8": 1.42, "Ta1–C10": 2.4, "C2–C10": 1.43, "C8–C10": 1.43}, "bader_charge_e": 0.46, "bader_charges_e": {"Ta1": 1.22, "C2": -0.14, "C4": -0.14, "C6": -0.15, "C8": -0.14, "C10": -0.16}, "work_function_eV": {"clean": 4.94, "with_it": 4.29}, "d_band_centre_of_the_bonded_atoms_when_clean_eV": 0.62, "largest_move_of_a_slab_atom_Å": 0.34, "wavenumbers_cm-1": "433i 46 55 67 121 129 143 299 312 317 429 588 593 790 803 806 823 824 877 887 992 998 1047 1050 1104 1243 1344 1350 1409 1412 1641 3129 3138 3146 3153 3164", "structure_Å": "Ta1 0.00 0.00 0.96; C2 -0.96 -0.13 3.16; H3 -2.03 -0.02 3.30; C4 -0.27 -1.36 2.95; H5 -0.73 -2.35 2.92; C6 1.12 -1.07 2.83; H7 1.91 -1.80 2.67; C8 1.29 0.33 2.99; H9 2.24 0.86 2.98; C10 0.01 0.92 3.18; H11 -0.20 1.97 3.33; H12 -2.47 -0.81 1.11; Si(s) -0.16 0.23 -1.62; Ta(s) -2.58 -0.72 -0.71; Ta(s) 0.61 2.78 -0.79; Si(s) 1.74 -1.40 -0.63; Si(s) -0.67 -2.40 -0.10; Si(s) 2.29 0.97 -0.05; Si(s) -1.74 1.72 0.05"}}, "run_times": ["a search for a fragment's poses with the learned potential PET-MAD (99 atoms): 1,366 s on 16 vCPUs (Intel Xeon).", "a search for a step's saddles with the learned potential PET-MAD (99 atoms): 625 s on 16 vCPUs (Intel Xeon).", "rev-vdW-DF2 search for a saddle and its ends in our DFT code, with the learned potential PET-MAD choosing the steps (99 atoms): 1,031 s on 16 vCPUs (AMD EPYC).", "rev-vdW-DF2 relaxation of a slab in our DFT code (87 atoms): 36 s on 16 vCPUs (AMD EPYC).", "rev-vdW-DF2 single point on a slab in our DFT code, with a search for lower electronic states, 3 runs (87 to 99 atoms): 24 to 328 s each on 16 vCPUs (AMD EPYC).", "r²SCAN+rVV10 single point on a slab in our DFT code, with a search for lower electronic states, 2 runs (87 to 99 atoms): 135 to 238 s each on 16 vCPUs (AMD EPYC).", "optB88-vdW single point on a slab in our DFT code, with a search for lower electronic states, 2 runs (87 to 99 atoms): 43 to 191 s each on 16 vCPUs (AMD EPYC, Intel Xeon).", "RPBE single point on a slab in our DFT code, with a search for lower electronic states, 2 runs (87 to 99 atoms): 48 to 150 s each on 16 vCPUs (AMD EPYC, Intel Xeon).", "searches for saddles and their ends with a learned potential, and not DFT (99 atoms): 19 s on one shared H100.", "rev-vdW-DF2 force constants of an adsorbate by finite differences in our DFT code, 2 runs (99 atoms): 835 to 2,457 s each on 16 vCPUs (AMD EPYC, Intel Xeon)."]}